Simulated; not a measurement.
{"material": "amorphous HfO₂", "defect": "holes trapped by the film itself, singly and as a closed-shell pair", "method": "These results are calculated by density functional theory, in the hybrid HSE06 unless a key names another functional. The film is modelled by 6 periodic cells, with no surface, which were chosen from 12 for a low energy and a wide gap. First the learned potential PET-MAD-S 1.6 quenched them from the melt at about 70 K/ps, with springs to keep hot anions from pairing. r²SCAN then aged each by keeping whichever of over 100 local disturbances lowered it, and r²SCAN+rVV10 relaxed it to zero stress. Plain r²SCAN then relaxed its atoms once more. Each site is one cell, with the deepest trap that was found in it at each charge. A pair can lie elsewhere than a single carrier, or switch several bonds, so U needn't be one trap's. Our plane-wave PAW DFT code relaxed each charge at fixed volume and spin, first in r²SCAN (500 eV) from distorted starts and from the neighbouring charges' structures, and then in HSE06 (450 eV) from the best of those, at Γ. Spin–orbit coupling and zero-point motion are left out. Charged cells have Kumagai and Oba's correction, and vertical levels that of Gake et al., both in our own code, with the film's dielectric constants from perturbation theory in r²SCAN, at Γ in one to three of its cells. A carrier that is trapped away from the defect gets a point charge of its own, even in a neutral cell. Where such a neutral has one pair and no spin, the defect's point charge is shifted by the dipole of the ions' moves. With a distant carrier the correction is rough, and can be off by more than the error stated below.", "known_error": "In our tests, mostly on vacancies, H and main-group guests in oxides and nitrides, a site's thermodynamic level in HSE06 moved by 0.05 eV in VASP at the same structures (root mean square), by 0.2 in a cell four times as large, and by 0.2 with 60% more starts, which moved a mean of six sites by 0.1. Most hardly moved, and a few by 1 eV or more. Those starts moved HSE06's vertical levels by 0.4 eV, and formation energies in both HSE06 and r²SCAN by 0.2, apart from two sites in Si₃N₄. Where we compared them, HSE06's gaps of such cells lay from about 1.5 eV under measured ones (SiO₂ and AlN) to about 1 over (Nb₂O₅), so whether a level near an edge is in a real film's gap isn't settled.", "check_against_measurements": "In HSE06, eleven vertical levels in amorphous oxides were 0.9 eV from measured absorption, photoemission and detrapping energies (root mean square), which misses our bar of 0.6, though an absorption also has the attraction that these leave out. The error in a change was 1.2 eV, against 2.1 for predicting none. HSE06's thermodynamic levels in two silicate glasses failed against redox potentials in melts: under 80% of pairs were in order, and changes were worse than predicting none. A melt compensates each charge and these cells don't, and the errors follow the defect's charge, by about 1 eV for each unit.", "definitions": "A level is the Fermi level at which two relaxed charges are equal in energy, whatever barrier lies between them. A vertical level keeps the atoms of its first charge, and has no attraction between electron and hole. Each method's edges are its own highest filled and lowest empty levels of the same cell with nothing added. They can be tail states, and they and the film's own traps can lie on the miscoordinated atoms that a fast quench leaves. U is the level at which a charge gains an electron less that at which it loses one. A carrier counts as spread if under about half of it lies in a sphere of 15 atoms' volume. So small a cell can't hold a shallow, hydrogen-like state. A state with no unpaired electron is spin-restricted. Some vertical levels' final states were also tried with two unpaired electrons, of parallel or opposed spins, and the lowest that is on or beside the defect counts. Each method has its own state of each charge, which is the lowest that it found before any correction, except that one with a spread carrier has to be 0.7 eV lower to count. Charges that weren't tried can be lower, as the film itself can trap further carriers. A bond is any contact within 0.45 Å of the covalent radii's sum that no third atom bridges at over 80°. But two cations, or two anions, that have two N or O neighbours in common count as bonded only if they share a filled orbital near the gap. An atom's spin or share is that in its Voronoi cell. Where a state lists contacts between the film's cations, two that have an N or O neighbour in common appear only if they share a filled orbital near the gap. A real bond can be missing from that list.", "charges_tried": ["+2", "+1", "0"], "site": "1 of 6", "the_host_cells_atoms_by_number_of_bonds_in_r2scan": {"Hf": {"6": 14, "7": 14, "8": 8}, "O": {"2": 1, "3": 41, "4": 29, "5": 1}}, "structure_before_relaxing_made_from_the_r2scan_host": {"lattice_angstrom": [[10.566, 0.143, -0.157], [0.142, 10.863, -0.103], [-0.16, -0.101, 11.085]], "positions_angstrom": {"Hf1": [2.83, 9.88, 4.2], "Hf2": [1.1, 7.46, 5.82], "Hf3": [1.39, 3.92, 6.67], "Hf4": [3.85, 0.9, 6.82], "Hf5": [7.63, 8.93, 0.02], "Hf6": [0.51, 0.97, 2.54], "Hf7": [5.43, 5.91, 0.82], "Hf8": [6.88, 2.79, 9.57], "Hf9": [0.2, 3.37, 9.79], "Hf10": [7.76, 5.95, 9.0], "Hf11": [4.7, 8.28, 9.58], "Hf12": [6.27, 1.46, 5.02], "Hf13": [2.4, 4.17, 1.29], "Hf14": [4.3, 10.54, 1.34], "Hf15": [9.91, 8.02, 3.05], "Hf16": [9.15, 10.54, 5.29], "Hf17": [3.37, 2.3, 9.87], "Hf18": [4.66, 7.24, 6.59], "Hf19": [7.89, 0.35, 2.36], "Hf20": [9.37, 0.56, 10.02], "Hf21": [6.86, 10.21, 8.13], "Hf22": [10.09, 8.23, 8.78], "Hf23": [8.76, 3.55, 6.16], "Hf24": [6.33, 8.5, 3.11], "Hf25": [0.06, 4.59, 3.46], "Hf26": [2.98, 2.38, 4.25], "Hf27": [1.3, 10.69, 7.79], "Hf28": [5.25, 2.62, 1.64], "Hf29": [8.43, 3.65, 1.19], "Hf30": [0.07, 6.25, 0.44], "Hf31": [7.87, 7.48, 5.91], "Hf32": [2.57, 5.91, 9.0], "Hf33": [5.49, 4.24, 6.86], "Hf34": [1.37, 9.25, 11.39], "Hf35": [6.95, 5.21, 3.91], "Hf36": [3.57, 5.76, 3.68], "O37": [3.37, 9.23, 10.92], "O38": [9.57, 8.49, 5.09], "O39": [4.22, 0.54, 4.81], "O40": [8.63, 4.25, 3.15], "O41": [2.27, 2.12, 6.36], "O42": [9.65, 5.28, 9.69], "O43": [1.65, 5.54, 2.61], "O44": [7.63, 1.1, 8.89], "O45": [7.4, 4.0, 7.93], "O46": [3.64, 5.94, 1.58], "O47": [0.39, 12.24, 8.94], "O48": [6.81, 3.52, 5.24], "O49": [5.11, 5.43, 5.17], "O50": [10.19, 3.73, 7.6], "O51": [8.99, 2.66, 10.37], "O52": [10.46, 3.65, 5.08], "O53": [4.62, 2.68, 5.79], "O54": [3.1, 7.26, 5.18], "O55": [4.35, 1.15, 11.2], "O56": [5.33, 8.9, 7.7], "O57": [0.48, 11.11, 0.58], "O58": [2.15, -0.59, 2.12], "O59": [1.9, 2.61, -0.04], "O60": [2.14, 3.74, 8.69], "O61": [1.23, 8.68, 4.12], "O62": [7.28, 10.46, 4.15], "O63": [7.04, 4.73, 10.56], "O64": [3.84, 1.41, 2.5], "O65": [6.16, 7.8, 1.01], "O66": [2.97, 0.69, 8.67], "O67": [1.38, 2.88, 2.81], "O68": [6.01, 9.84, 10.01], "O69": [10.43, 4.32, 0.96], "O70": [8.49, 10.78, 0.35], "O71": [8.93, 7.05, 7.67], "O72": [0.64, 8.7, 7.35], "O73": [0.51, 8.13, 1.46], "O74": [8.61, 9.6, 9.19], "O75": [5.5, 6.5, 3.01], "O76": [8.98, 7.48, 10.52], "O77": [10.68, 6.4, 4.44], "O78": [6.57, 1.85, 3.04], "O79": [4.28, 3.85, 0.23], "O80": [2.4, 4.37, 4.91], "O81": [1.57, 5.08, 10.73], "O82": [3.95, 5.31, 7.51], "O83": [3.97, 3.81, 2.96], "O84": [7.83, 7.12, 3.82], "O85": [8.25, 5.44, 5.61], "O86": [5.99, 8.08, 5.23], "O87": [9.84, 10.76, 3.3], "O88": [0.06, 11.17, 6.43], "O89": [6.11, -0.6, 1.78], "O90": [9.62, 6.34, 2.04], "O91": [6.39, 6.3, 7.3], "O92": [4.21, 6.37, 10.19], "O93": [3.28, 7.69, 8.19], "O94": [6.61, 7.43, 9.67], "O95": [6.91, 2.36, 0.45], "O96": [5.85, 0.65, 6.95], "O97": [9.22, 1.97, 2.02], "O98": [1.09, 7.4, 10.07], "O99": [8.2, 1.56, 5.74], "O100": [6.47, 4.42, 1.95], "O101": [8.0, 9.49, 6.66], "O102": [0.52, 9.84, 9.56], "O103": [8.29, 8.94, 2.13], "O104": [1.32, 5.94, 7.26], "O105": [1.69, 0.76, 4.18], "O106": [2.78, 10.13, 6.31], "O107": [4.37, 9.18, 3.05], "O108": [5.03, 2.86, 8.65]}}, "gap_in_hse06_ev": 5.63, "gap_in_r2scan_ev": 4.49, "levels": [{"charges": "+2/+1", "above_valence_edge_in_hse06_ev": 2.37, "below_conduction_edge_in_hse06_ev": 3.27, "above_valence_edge_in_r2scan_ev": 1.33}, {"charges": "+1/0", "above_valence_edge_in_hse06_ev": 1.1, "below_conduction_edge_in_hse06_ev": 4.53, "above_valence_edge_in_r2scan_ev": 0.44}, {"charges": "+2/0", "above_valence_edge_in_hse06_ev": 1.74, "below_conduction_edge_in_hse06_ev": 3.9, "above_valence_edge_in_r2scan_ev": 0.89}], "vertical_levels": [{"from_charge": "+1", "to_charge": "+2", "above_valence_edge_in_hse06_ev": -0.22, "below_conduction_edge_in_hse06_ev": 5.85, "notes_on_hse06": ["Here it lies within the valence band."]}, {"from_charge": "+1", "to_charge": "0", "above_valence_edge_in_hse06_ev": 3.35, "below_conduction_edge_in_hse06_ev": 2.28}], "u_by_charge_in_hse06_ev": {"+1": -1.27}, "states_in_hse06": [{"charge": "+2", "unpaired_electrons": 0, "carriers": "bound", "lowest_of_the_charges_tried_at_fermi_levels": "below 1.74 eV", "correction_included_in_hse06_ev": 0.31, "new_bonds_between_anions": ["O46–O75 at 1.44 Å"], "trapped_pairs": [{"what": "two holes, in a new bond", "mainly_on": [{"atom": "O46", "bonds": "O at 1.44, Hf at 2.15, Hf at 2.17 Å"}, {"atom": "O75", "bonds": "O at 1.44, Hf at 2.10, Hf at 2.28, Hf at 2.41 Å"}]}], "unpaired_electrons_tried_in_either_method": [0], "starts": {"HSE06": 2, "r²SCAN": 12}, "largest_force_ev_per_angstrom": 0.035, "relaxed_positions_of_atoms_that_moved_over_0.15_angstrom": {"Hf7": [5.7, 5.95, 0.4], "Hf13": [2.34, 3.99, 1.28], "Hf36": [3.45, 5.72, 3.84], "O43": [1.81, 5.55, 2.48], "O46": [4.33, 6.42, 2.01], "O65": [6.4, 7.64, 1.22], "O75": [5.21, 6.63, 3.14], "O84": [7.68, 7.07, 3.81], "O92": [3.98, 6.46, 10.37], "O94": [6.38, 7.12, 9.88]}}, {"charge": "+1", "unpaired_electrons": 1, "carriers": "bound", "correction_included_in_hse06_ev": 0.07, "atoms_with_most_spin": [{"atom": "O46", "spin": 0.52, "bonds": "Hf at 2.06, Hf at 2.10, Hf at 2.68 Å"}, {"atom": "O75", "spin": 0.43, "bonds": "Hf at 2.08, Hf at 2.18, Hf at 2.19 Å"}], "other_minima": [{"uncorrected_energy_over_this_in_hse06_ev": 0.23, "unpaired_electrons": 1}, {"uncorrected_energy_over_this_in_hse06_ev": 0.4, "unpaired_electrons": 1}, {"uncorrected_energy_over_this_in_hse06_ev": 0.46, "unpaired_electrons": 1}], "unpaired_electrons_tried_in_either_method": [1], "starts": {"HSE06": 6, "r²SCAN": 7}, "largest_force_ev_per_angstrom": 0.017, "relaxed_positions_of_atoms_that_moved_over_0.15_angstrom": {"Hf7": [5.62, 5.94, 0.51], "O46": [3.98, 6.19, 1.73], "O65": [6.33, 7.69, 1.2], "O75": [5.39, 6.56, 3.2], "O92": [4.05, 6.4, 10.24], "O94": [6.42, 7.18, 9.9]}}, {"charge": "0", "unpaired_electrons": 0, "lowest_of_the_charges_tried_at_fermi_levels": "above 1.74 eV", "unpaired_electrons_tried_in_either_method": [0], "starts": {"HSE06": 2, "r²SCAN": 3}, "largest_force_ev_per_angstrom": 0.014}]}